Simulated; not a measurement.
{"formula": "BPSe4", "space_group": "P222", "property": "relaxed structure and formation energy", "method": {"name": "r²SCAN+rVV10", "program": "dft", "known_error": "On crystals of molecules or chains in our tests, it missed measured formation enthalpies by 0.07 eV per atom and volumes by 3% on average. Its competing phases and elements may have used any of our builds. Put on one zero, their energies agreed within 0.13 meV per atom in nine of ten, but about one magnetic run in fifty ended in another state."}, "notes": ["A learned potential took the relaxation's first steps, and DFT finished it. No distortion of lower symmetry was looked for, except any that an order of spins or orbitals brings, so the crystal may be unstable against one.", "The hull is built from a list of measured and predicted phases of these elements, in the same method. Most of those were relaxed by a learned potential and then loosely by DFT, which in a few left the potential's cell as it was.", "A label such as B1 counts that element's sites, in the structure's order.", "The gap in r²SCAN+rVV10 is typically 20 to 30% too narrow, by our tests."], "structure": {"cell": {"a": 5.69, "b": 5.697, "c": 8.928}, "sites": [["B", "1a", 0, 0, 0], ["B", "1f", 0.5, 0, 0.5], ["P", "1b", 0.5, 0, 0], ["P", "1h", 0.5, 0.5, 0.5], ["Se", "4u", 0.2293, 0.208, 0.8786], ["Se", "4u", 0.2939, 0.2319, 0.3766]], "relaxed_in": "r²SCAN+rVV10", "before_relaxation": {"source": "a calculated one from the Open Quantum Materials Database", "space_group": "P222", "cell": {"a": 5.716, "b": 5.72, "c": 10.566}, "sites": [["B", "1a", 0, 0, 0], ["B", "1f", 0.5, 0, 0.5], ["P", "1b", 0.5, 0, 0], ["P", "1h", 0.5, 0.5, 0.5], ["Se", "4u", 0.23, 0.1956, 0.8894], ["Se", "4u", 0.3054, 0.2307, 0.3886]]}}, "values": {"formation_energy_eV_per_atom": -0.108, "energy_above_hull_meV_per_atom": 57, "cohesive_energy_eV_per_atom": 3.55, "band_gap_eV": 1.57, "gap_is_direct": true, "least_direct_gap_eV": 1.57, "density_g_per_cm3": 4.1, "volume_Å3_per_atom": 24.12, "magnetic_order": "none", "dimensions_of_bonding": 1, "is_polar": false, "nearest_neighbours_Å": {"B–Se": 2.07, "P–Se": 2.22}, "neighbours": {"B1": "4 Se at 2.07 Å", "B2": "4 Se at 2.08 Å", "P1": "4 Se at 2.23 Å", "P2": "4 Se at 2.22 Å", "Se1": "1 B at 2.07 Å and 1 P at 2.23 Å (B–Se–P 83°)", "Se2": "1 B at 2.08 Å and 1 P at 2.22 Å (B–Se–P 83°)"}, "lowest_mixture_of_other_formulas": [{"formula": "Se", "share_of_atoms": 0.667}, {"formula": "BP", "space_group": "F-43m", "share_of_atoms": 0.333, "formation_energy_eV_per_atom": -0.495, "structure_is_from": "the Materials Project"}], "energy_above_that_mixture_meV_per_atom": 57}, "notes_on_the_results": {"notes": ["Through its 4 Se, each B shares edges with 2 P. Through its 4 Se, each P shares edges with 2 B.", "The strongest bonds, judged by their lengths, form chains, and the shortest contact between those is Se–Se at 3.41 Å.", "The formation energy is relative to α-rhombohedral B, black P (measured enthalpies usually start from red P or else from white P, which lies higher) and trigonal Se.", "Another structure of this formula, one built by analogy with a form of BPS₄, in space group I222, lies 8 meV per atom above the crystal.", "No moments survive from a start with parallel spins.", "The band gap is direct, at Γ. The valence bands are as high at the zone-boundary point k = (0.5, 0, 0), to within 0.01 eV. Here k is in the reciprocal axes of the conventional cell."]}, "run_times": {"relaxation_and_ground_state": ["The learned potential PET-MAD, first guess at the structure, which DFT may not use (12 atoms): 13 s on 4 vCPUs (AMD EPYC).", "r²SCAN+rVV10 single point (12 atoms, 36 k-points, spin-polarised): 24 s on 4 vCPUs (AMD EPYC).", "r²SCAN+rVV10 relaxation, 2 runs (12 atoms): 12 s (150 k-points, 2 steps) and 14 s (36 k-points, 7 steps) on 16 vCPUs (AMD EPYC).", "r²SCAN+rVV10 relaxation (12 atoms, 36 k-points, 2 steps): 14 s on 4 vCPUs (AMD EPYC).", "r²SCAN+rVV10 single point with band energies (12 atoms, 36 k-points, bands at 72 k-points): 14 s on 16 vCPUs (AMD EPYC).", "r²SCAN+rVV10 single point with band energies (12 atoms, 36 k-points, bands at 22 k-points): 24 s on 4 vCPUs (AMD EPYC).", "Together these used 16 vCPU-minutes."]}}